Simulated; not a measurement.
{"formula": "WSb2S", "space_group": "C2/m", "property": "relaxed structure and formation energy", "method": {"name": "r²SCAN", "program": "our DFT code", "known_error": "On compounds other than oxides and halides in our tests, it missed measured formation enthalpies by 0.06 eV per atom and volumes by 1.6% on average. Its competing phases and elements may have used any of our builds. Put on one zero, their energies agreed within 0.13 meV per atom in nine of ten, but about one magnetic run in fifty ended in another state."}, "notes": ["A learned potential took the relaxation's first steps, and DFT finished it. No distortion of lower symmetry was looked for, except any that an order of spins or orbitals brings, so the crystal may be unstable against one.", "The values with spin–orbit coupling rest on a further run, with no atom moved. All the others leave it out. In our tests on six compounds, our DFT code and VASP differed by 0.01 eV per atom on average in the coupling's effect on the formation energy.", "The hull is built from a list of measured and predicted phases of these elements, in the same method. Most of those were relaxed by a learned potential and then loosely by DFT, which in a few left the potential's cell as it was.", "In our tests the cohesive energies of 22 transition metals missed by 0.4 eV per atom on average, and a compound carries its elements' errors in proportion.", "The states at the Fermi level are averaged over about 0.1 eV.", "A label such as Sb1 counts that element's sites, in the structure's order.", "The formation energy is relative to bcc W, rhombohedral Sb and orthorhombic S₈.", "Our list of phases has no other structure of this formula, so none was compared."], "structure": {"cell": {"a": 18.462, "b": 3.231, "c": 6.538, "beta": 94.05}, "sites": [["W", "4i", 0.2439, 0, 0.3318], ["Sb", "4i", 0.0224, 0, 0.7962], ["Sb", "4i", 0.1731, 0, 0.925], ["S", "4i", 0.3441, 0, 0.5869]], "relaxed_in": "r²SCAN", "before_relaxation": {"source": "a calculated one from the Alexandria database", "space_group": "C2/m", "cell": {"a": 18.539, "b": 3.241, "c": 6.577, "beta": 94.17}, "sites": [["W", "4i", 0.2438, 0, 0.3306], ["Sb", "4i", 0.0211, 0, 0.7948], ["Sb", "4i", 0.1731, 0, 0.9255], ["S", "4i", 0.3442, 0, 0.5863]]}}, "values": {"formation_energy_eV_per_atom": -0.286, "energy_above_hull_meV_per_atom": 54, "cohesive_energy_eV_per_atom": 4.29, "band_gap_eV": 0.0, "states_at_fermi_level_per_eV_per_atom": 0.15, "unenhanced_sommerfeld_coefficient_mJ_per_K2_per_mol_of_atoms": 0.36, "density_g_per_cm3": 7.84, "volume_Å3_per_atom": 24.31, "magnetic_order": "none", "formation_energy_with_spin_orbit_eV_per_atom": -0.271, "band_gap_with_spin_orbit_eV": 0.0, "states_at_fermi_level_with_spin_orbit_per_eV_per_atom": 0.16, "dimensions_of_bonding": 3, "is_polar": false, "nearest_neighbours_Å": {"W–S": 2.38, "Sb–Sb": 2.85}, "neighbours": {"W": "3 S (2 at 2.38 and 1 at 2.40 Å), 4 W (2 at 2.73 and 2 at 3.23 Å) and 3 Sb (2 at 2.85 and 1 at 2.88 Å)", "Sb1": "4 Sb (2 at 2.85 and 2 at 3.23 Å, the nearest two 94° apart)", "Sb2": "5 Sb (1 at 2.85, 2 at 3.23 and 2 at 3.35 Å) and 3 W (2 at 2.85 and 1 at 2.88 Å)", "S": "3 W (2 at 2.38 and 1 at 2.40 Å)"}, "lowest_mixture_of_other_formulas": [{"formula": "Sb", "share_of_atoms": 0.5}, {"formula": "WS2", "space_group": "P6_3/mmc", "share_of_atoms": 0.375, "formation_energy_eV_per_atom": -0.907, "structure_is_from": "the Materials Project"}, {"formula": "W", "share_of_atoms": 0.125}], "energy_above_that_mixture_meV_per_atom": 54}, "notes_on_the_results": {"notes": ["Through its 3 S, W shares edges with 2 W, and corners with 2 W (W–S–W 86°). That count leaves out Sb.", "No moments survive from a start with parallel spins."]}, "run_times": {"relaxation_and_ground_state": ["The learned potential PET-MAD, first guess at the structure, which DFT may not use (8 atoms): 17 s on 4 vCPUs (AMD EPYC).", "Our DFT code, r²SCAN single point, 2 runs (8 atoms): 12 s (225 k-points, light settings) and 18 s (60 k-points, spin-polarised) on 4 vCPUs (AMD EPYC).", "Our DFT code, r²SCAN single point, 2 runs (8 atoms): 10 s (480 k-points) and 10 s (225 k-points, spin-polarised, light settings) on 16 vCPUs (AMD EPYC).", "Our DFT code, r²SCAN relaxation, 2 runs (8 atoms): 18 s (225 k-points, 8 steps) and 22 s (480 k-points, 7 steps) on 16 vCPUs.", "Our DFT code, r²SCAN single point with band energies (8 atoms, 240 k-points, bands at 325 k-points): 24 s on 16 vCPUs (Intel Xeon).", "Our DFT code, r²SCAN single point with density of states (8 atoms, 135 k-points, 1,080-point k-mesh for the density of states): 11 s on 16 vCPUs (AMD EPYC).", "Our DFT code, r²SCAN+SOC single point with density of states (8 atoms, 135 k-points, 1,080-point k-mesh for the density of states): 40 s on 16 vCPUs (AMD EPYC).", "Together these used 39 vCPU-minutes."]}}